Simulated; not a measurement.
{"formula": "K2ReF6", "space_group": "P4_2/mnm", "property": "refractive index and optical absorption", "method": {"name": "r²SCAN by independent particles, moved to HSE06's gap, without excitons, local fields, phonons or spin–orbit coupling", "program": "dft", "known_error": "We have no test on magnets, and in our tests on 54 other crystals with direct gaps over 1.2 eV, it missed the refractive index measured below the gap by 3% on average."}, "notes": ["In a magnet one shift for all transitions is crude, and those within an ion's own shell, which colour many such crystals, are missing. If p, d or f levels of Re form a band edge, spin–orbit coupling mixes them, which can brighten a weak or forbidden transition, though not one that parity forbids, and can shrink the spread between polarisations.", "Spin–orbit coupling, which is left out, may change the gap and this spectrum.", "The onsets share the error of HSE06's gap. In our one test on a magnet of a 4d or 5d metal HSE06's gap was about 2 eV wider than the measured one, and in 44 magnetic insulators of 3d metals it missed by 0.7 eV on average.", "The remaining notes are on the crystal's structure and ground state.", "With spin–orbit coupling a gap in r²SCAN is usually too narrow, so it needn't be nearer the real one than the gap without.", "The magnetic orders were compared without spin–orbit coupling, which is strong on Re, and can change which is lowest.", "r²SCAN can choose the wrong magnetic order, or give one to a crystal that really has none."], "caution": "The crystal's structure or ground state is in some doubt; see the notes after the results.", "structure": {"cell": {"a": 5.499, "c": 11.196}, "sites": [["K", "4e", 0, 0, 0.3372], ["Re", "2a", 0, 0, 0], ["F", "4f", 0.2524, 0.2524, 0], ["F", "8j", 0.3288, 0.3288, 0.3709]], "relaxed_in": "r²SCAN", "starting_structure": "a calculated one from the Open Quantum Materials Database"}, "values": {"refractive_index_at_long_wavelengths": 1.43, "electronic_permittivity": 2.05, "refractive_index_at_589_nm": 1.44, "refractive_index_at_589_nm_by_polarisation": {"across c": 1.44, "along c": 1.45}, "birefringence_at_long_wavelengths": 0.013, "birefringence_at_589_nm": 0.014, "abbe_number": 72, "onset_of_direct_absorption_at_1_per_μm_eV": 7.87, "onset_above_band_gap_eV": 3.69, "onset_of_direct_absorption_at_10_per_μm_eV": 8.22, "direct_absorption_at_589_nm_per_μm": 0, "efficiency_of_an_ideal_solar_cell_0.5_μm_thick_by_direct_absorption_percent": 0.0}, "ground_state": {"method": "r²SCAN", "program": "dft", "energy_above_hull_meV_per_atom": 31, "magnetic_order": "ferromagnetic", "kind_of_order_is_decided_in_this_method": false}, "notes_on_the_results": {"notes": ["Every transition is moved up by 1.28 eV, which makes the least direct gap 5.02 eV, as in HSE06. The band gap in HSE06 is 4.17 eV, and without a phonon or the flip of a spin nothing is absorbed between the two.", "The transition across r²SCAN's least direct gap, at Γ, is forbidden or nearly so: its Kane energy 2|p|²/m is under 0.01 eV. No transition at that point up to 3.0 eV higher has a mean Kane energy of 1 eV.", "Direct absorption that is under 1 per μm, but can still matter in a thick piece, begins at the least direct gap of 5.02 eV.", "Some polarisation reaches 1 per μm at 7.85 eV, and at 7.94 eV all of them do, a spread of 0.09 eV. By axis, it is first reached at 7.85 eV across c and 7.94 eV along c.", "Up to 12 eV, the mean ε₂, smoothed by 0.1 eV, has peaks of 3.7 at 8.5 eV, 2.4 at 10.6 eV and 3.8 at 11.4 eV.", "The remaining notes are on the crystal's structure and ground state.", "The crystal lies 31 meV per atom above another structure of this formula, a measured one (COD 2106284) in space group P-3m1.", "The magnetic order is undecided, since the lowest states are too close to rank with confidence.", "Without a U, the gap in r²SCAN of a compound with moments on an open d shell can be several times too narrow."]}, "run_times": {"this_property": ["HSE06 single point (18 atoms, 32 k-points, spin-polarised): 46 s on 16 vCPUs (Intel Xeon).", "r²SCAN single point with independent-particle optics (18 atoms, 128 k-points, 155 bands, k·p interpolation between the k-points, spin-polarised): 46 s on 16 vCPUs (Intel Xeon).", "r²SCAN single point with independent-particle optics (18 atoms, 128 k-points, 1 k-point for the optics, 46 empty bands, spin-polarised): 30 s on 16 vCPUs (Intel Xeon).", "Together these used 33 vCPU-minutes."]}}